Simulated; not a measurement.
{"formula": "CsRb2Tl3Cl6", "space_group": "C2/m", "property": "spin–orbit splittings at the band edges", "method": {"name": "r²SCAN with spin–orbit coupling", "program": "dft", "known_error": "In our tests on 11 semiconductors with no atom heavier than tellurium, r²SCAN's split-off energies were typically 5% under the measured ones (in Carrier and Wei, arXiv:cond-mat/0403409), while its gaps are usually too narrow, and its spin splittings have had only one test against measurement (Sakano et al., arXiv:1205.3005)."}, "notes": ["The bands, and so the gap, were made self-consistent with spin–orbit coupling, with no atom moved.", "The crystal has an inversion, which with time reversal keeps every level twofold, so no band's spins are split.", "Coordinates of k are in the reciprocal axes of the conventional cell.", "The remaining notes are on the crystal's structure and ground state.", "Without spin–orbit coupling, the gap in r²SCAN+rVV10 of a halide of Tl or Pb is typically about 10% too narrow.", "With spin–orbit coupling a gap in r²SCAN+rVV10 is usually too narrow, so it needn't be nearer the real one than the gap without."], "values": {"r²SCAN_gap_without_the_coupling_eV": 3.81, "r²SCAN_gap_with_the_coupling_eV": 3.6, "valence_top_at": "zone-boundary point k = (0.5, 0.5, −0.5)", "conduction_bottom_at": "zone-boundary point k = (1, 0, −0.5)", "valence_spin_splitting_meV": 0, "valence_spin_splitting_coefficient_α_eV_Å": 0, "conduction_spin_splitting_meV": 0, "conduction_spin_splitting_coefficient_α_eV_Å": 0}, "structure": {"cell": {"a": 19.996, "b": 4.617, "c": 9.203, "beta": 102.21}, "sites": [["Cs", "2a", 0, 0, 0], ["Rb", "4i", 0.3321, 0, 0.6587], ["Tl", "2c", 0, 0, 0.5], ["Tl", "4i", 0.3339, 0, 0.1638], ["Cl", "4i", 0.1663, 0, 0.5935], ["Cl", "4i", 0.1749, 0, 0.0924], ["Cl", "4i", 0.4977, 0, 0.7331]], "relaxed_in": "r²SCAN+rVV10", "starting_structure": "a calculated one from the Alexandria database"}, "ground_state": {"method": "r²SCAN+rVV10", "program": "dft", "energy_above_hull_meV_per_atom": 34, "magnetic_order": "none"}, "notes_on_the_results": {"notes": ["Without the coupling, neither edge is a threefold level that lies clear of the other bands, so no split-off energy is given."]}, "run_times": {"this_property": ["r²SCAN single point, 2 runs (12 atoms): 10 s (25 k-points) and 19 s (96 k-points) on 4 vCPUs (AMD EPYC).", "r²SCAN single point with band energies (12 atoms, 25 k-points, bands at 79 k-points): 6 s on 16 vCPUs (AMD EPYC).", "r²SCAN single point with band energies, 2 runs (12 atoms, 25 k-points): 13 s (bands at 17 k-points) and 19 s (bands at 34 k-points) on 4 vCPUs (AMD EPYC).", "r²SCAN+SOC single point with band energies (12 atoms, 25 k-points, with a search for the band edges over many further k-points): 19 s on 16 vCPUs (Intel Xeon).", "Together these used 11 vCPU-minutes."]}}